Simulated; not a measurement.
{"formula": "Ti2Pt2Cu", "space_group": "P4/mbm", "property": "electric field gradients and quadrupole couplings", "method": {"name": "r²SCAN", "program": "dft", "known_error": "These runs use's own PAW data, which differ from the ground state's."}, "notes": ["The gradients are for atoms at rest. Vzz is the tensor's principal value of largest size. A coupling is the size of eQVzz/h, for the isotope's tabulated quadrupole moment Q (Stone, IAEA, INDC(NDS)-0833, 2021).", "Spin–orbit coupling is left out, which can move the gradients at and beside Pt. In our tests it moved some heavy elements' by next to nothing, and Bi's in Bi₂Se₃ by over half.", "We haven't compared a gradient at Pt with measurement, so the known error doesn't cover it."], "caution": "Some of these results are doubtful; see the notes after them.", "values": {"sites": {"Ti": {"Vzz_1e21_V_per_m2": -3.99, "asymmetry": 0.99, "isotope": "49Ti", "quadrupole_coupling_size_MHz": 23.8, "highest_NQR_line_MHz": 4.57}, "Pt": {"Vzz_1e21_V_per_m2": 16.9, "asymmetry": 0.07, "Vzz_axis": "along c"}, "Cu": {"Vzz_1e21_V_per_m2": 5.23, "asymmetry": 0.0, "isotope": "63Cu", "quadrupole_coupling_size_MHz": 27.8, "highest_NQR_line_MHz": 13.9}}}, "structure": {"cell": {"a": 7.318, "c": 2.968}, "sites": [["Ti", "4g", 0.1654, 0.6654, 0], ["Pt", "4h", 0.3643, 0.8643, 0.5], ["Cu", "2b", 0, 0, 0.5]], "relaxed_in": "r²SCAN", "starting_structure": "a calculated one from the Alexandria database"}, "ground_state": {"method": "r²SCAN", "program": "dft", "energy_above_hull_meV_per_atom": 145, "magnetic_order": "none"}, "notes_on_the_results": {"notes": ["By Löwdin's projections in the DFT code, Pt's d orbitals hold 8.91 electrons, and dxy + dx²−y² − (dxz + dyz)/2 − dz² is +0.01, with z along the axis of Vzz. These counts move charge from anions to cations, so they compare only between sites with like neighbours, and to about 0.03 electron. A positive imbalance makes Vzz more positive, but uneven p orbitals, which aren't counted, often outweigh it.", "The gradient at Pt is what is left of large parts that cancel.", "At Ti and Cu, a coarser mesh of k-points may change the gradient by up to a quarter, or by 0.04 × 10²¹ V/m² where it is small.", "Where the asymmetry is near 1, Vzz's sign and axis say little."]}, "run_times": {"this_property": ["r²SCAN single point with electric field gradients (10 atoms, 2,432 k-points): 2.3 min on 4 vCPUs (Intel Xeon).", "r²SCAN single point with electric field gradients on a coarser k-mesh as a check (10 atoms, 1,080 k-points): 41 s on 4 vCPUs (Intel Xeon).", "r²SCAN single point (10 atoms, 550 k-points): 58 s on 4 vCPUs (Intel Xeon).", "Together these used 16 vCPU-minutes."]}}